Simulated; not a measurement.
{"formula": "Na3Th2PuN6", "space_group": "C2/m", "property": "refractive index and optical absorption", "method": {"name": "r²SCAN by independent particles, moved to HSE06's gap, without excitons, local fields, phonons or spin–orbit coupling", "program": "dft", "known_error": "We have no test on magnets, and in our tests on 54 other crystals with direct gaps over 1.2 eV, it missed the refractive index measured below the gap by 3% on average."}, "notes": ["In a magnet one shift for all transitions is crude, and those within an ion's own shell, which colour many such crystals, are missing. With Pu, spin–orbit coupling could lower the edge by anything from almost nothing to about 1.2 eV, and no value from this spectrum is corrected for that. If p, d or f levels of Pu form a band edge, spin–orbit coupling mixes them, which can brighten a weak or forbidden transition, though not one that parity forbids, and can shrink the spread between polarisations. r²SCAN misplaces the f levels of Pu, so the transitions from or to them are unreliable.", "Spin–orbit coupling, which is left out, splits a partly filled f shell, and may change the gap and this spectrum markedly.", "The onsets share the error of HSE06's gap. We have no test on such magnets, and in our tests on four magnetic dioxides of actinides HSE06 missed the measured gap by 0.3 eV on average.", "The remaining notes are on the crystal's structure and ground state.", "A partly filled 5f shell has several states in r²SCAN, and a calculation can end in one that is up to 0.1 eV per atom above the lowest, with another gap and another ranking of the magnetic orders.", "r²SCAN puts the filled 5f levels of plutonium too high and the empty ones too low, so the real gap may be much wider than r²SCAN's.", "With spin–orbit coupling a gap in r²SCAN is usually too narrow, so it needn't be nearer the real one than the gap without.", "r²SCAN can choose the wrong magnetic order, or give one to a crystal that really has none."], "caution": "The crystal's structure or ground state is in some doubt; see the notes after the results.", "values": {"refractive_index_at_long_wavelengths": 2.67, "electronic_permittivity": 7.12, "refractive_index_at_589_nm": 3.28, "refractive_index_at_589_nm_by_polarisation": {"nearly perpendicular to the ab plane": 2.68, "along b": 3.53, "at 4° from a": 3.57}, "birefringence_at_long_wavelengths": 0.555, "birefringence_at_589_nm": 0.893, "abbe_number": null, "onset_of_direct_absorption_at_1_per_μm_eV": 1.98, "onset_above_band_gap_eV": 0.43, "onset_of_direct_absorption_at_10_per_μm_eV": 2.3, "direct_absorption_at_589_nm_per_μm": 5.4, "efficiency_of_an_ideal_solar_cell_0.5_μm_thick_by_direct_absorption_percent": 18.0}, "structure": {"cell": {"a": 6.204, "b": 10.814, "c": 6.026, "beta": 109.28}, "sites": [["Na", "2a", 0, 0, 0], ["Na", "4g", 0, 0.3536, 0], ["Th", "4h", 0, 0.1672, 0.5], ["Pu", "2d", 0, 0.5, 0.5], ["N", "4i", 0.2582, 0, 0.6856], ["N", "8j", 0.2086, 0.3519, 0.6886]], "relaxed_in": "r²SCAN", "starting_structure": "a calculated one from the Alexandria database"}, "ground_state": {"method": "r²SCAN", "program": "dft", "energy_above_hull_meV_per_atom": 59, "magnetic_order": "ferromagnetic", "kind_of_order_is_decided_in_this_method": false}, "notes_on_the_results": {"notes": ["Every transition is moved up by 0.66 eV, which makes the least direct gap 1.82 eV, as in HSE06. The band gap in HSE06 is 1.54 eV, and without phonons nothing is absorbed between the two.", "The transition across r²SCAN's least direct gap, at Γ, is weak: its Kane energy 2|p|²/m is 0.05 eV, as a mean over polarisations. The first transition at that point whose mean Kane energy is 1 eV or more lies 1.73 eV higher.", "Some polarisation reaches 1 per μm at 1.91 eV, and at 2.01 eV all of them do, a spread of 0.09 eV. The first polarisation lies at 8° from c and the last at 46° from a, 55° apart.", "Up to 9 eV, the mean ε₂, smoothed by 0.1 eV, has peaks of 6.5 at 3.4 eV, 6.1 at 4.2 eV and 7.9 at 5.6 eV.", "Light of 589 nm lies above the direct gap, so the index there is the real part of a complex one, which we haven't tested and which can change fast with the wavelength. The mean index doesn't rise from 656 nm to 486, where it is 3.06 and 3.06, so it has no Abbe number.", "Sunlight (AM1.5G) offers 27.5 mA/cm² above the band gap of 1.54 eV, of which a film 500 nm thick on a mirror, with no reflection at its front, absorbs 15.9 by direct transitions. With only the radiative loss of a perfect absorber with that gap, a film's efficiency would be 18.0%.", "The remaining notes are on the crystal's structure and ground state.", "The ground state's moments on plutonium are the spins alone, without the orbital moments that spin–orbit coupling brings. The real moments on plutonium, and their order, may be quite different, or they may vanish.", "The magnetic order is undecided, since the lowest states are too close to rank with confidence.", "The gap depends on the order: in r²SCAN and on the same k-points, another state, with opposed spins and no net moment, has a gap that is 0.16 eV wider."]}, "run_times": {"this_property": ["HSE06 single point with band energies (12 atoms, 36 k-points, bands at 3 k-points, spin-polarised): 3.0 min on 16 vCPUs (Intel Xeon).", "PBEsol+U single point, 4 runs (12 atoms, 18 k-points, spin-polarised): 15 to 23 s each on 4 vCPUs (Intel Xeon), summing to 73 s.", "PBEsol+U search for the lowest filling of the orbitals (12 atoms, 18 k-points, spin-polarised, light settings): 21 s on 4 vCPUs (Intel Xeon).", "HSE06 single point (12 atoms, 36 k-points, spin-polarised): 1.8 min on 16 vCPUs (Intel Xeon).", "r²SCAN single point with independent-particle optics, 2 runs (12 atoms, 216 k-points, spin-polarised): 52 s (1 k-point for the optics, 53 empty bands) and 7.7 min (76 empty bands, k·p interpolation between the k-points) on 16 vCPUs (Intel Xeon).", "Together these used 3.7 vCPU-hours."]}}